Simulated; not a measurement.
{"formula": "IrAsCl2", "space_group": "P3m1", "property": "refractive index and optical absorption", "method": {"name": "r²SCAN with spin–orbit coupling, by independent particles, with the shift that would give HSE06's gap without the coupling, and without excitons, local fields or phonons", "program": "dft", "known_error": "In our tests it missed 15 measured gaps of compounds of Tl, Pb or Bi by 0.4 eV on average, mostly too low, and eight refractive indices were 4% too high."}, "notes": ["Each transition is smeared by 0.1 eV, which limits how well an onset is placed.", "Local fields would lower the index and the absorption most for light polarised perpendicular to its layers. In our tests on four layered semiconductors, that index less the one within the layers was 0.2 to 0.6 too high, so a large birefringence may be half the real one, and a small one many times too small or of the wrong sign.", "If this gap lies between the filled and the empty d levels of Ir, excitations within that shell can absorb light far below it.", "The onsets share the error of HSE06's gap. We have no test on such crystals, and in our tests on nine compounds of Pd, Pt or Ir without moments, none an oxide, fluoride or chloride, HSE06 missed the measured gap by 0.3 eV on average, either way.", "The remaining notes are on the crystal's structure and ground state.", "In our tests on compounds of Rh, Ir, Pd, Pt or Au with oxygen or a halogen, the gap in r²SCAN+rVV10 was typically 30 to 50% narrower than HSE06's, which may itself be too wide.", "With spin–orbit coupling a gap in r²SCAN+rVV10 is usually too narrow, so it needn't be nearer the real one than the gap without."], "values": {"refractive_index_at_long_wavelengths": 2.54, "electronic_permittivity": 6.46, "refractive_index_at_589_nm": 2.72, "refractive_index_at_589_nm_by_polarisation": {"across c": 2.79, "along c": 2.56}, "birefringence_at_long_wavelengths": 0.149, "birefringence_at_589_nm": 0.224, "abbe_number": 10, "onset_of_direct_absorption_at_1_per_μm_eV": 2.98, "onset_above_band_gap_eV": 0.26, "onset_of_direct_absorption_at_10_per_μm_eV": 3.26, "direct_absorption_at_589_nm_per_μm": 0, "efficiency_of_an_ideal_solar_cell_0.5_μm_thick_by_direct_absorption_percent": 4.6}, "structure": {"cell": {"a": 3.642, "c": 7.587}, "sites": [["Ir", "1a", 0, 0, 0], ["As", "1b", "1/3", "2/3", 0.1402], ["Cl", "1b", "1/3", "2/3", 0.4243], ["Cl", "1c", "2/3", "1/3", 0.8017]], "relaxed_in": "r²SCAN+rVV10", "starting_structure": "a calculated one from the Alexandria database"}, "ground_state": {"method": "r²SCAN+rVV10", "program": "dft", "energy_above_hull_meV_per_atom": 45, "magnetic_order": "none"}, "notes_on_the_results": {"notes": ["Every transition is moved up by 0.87 eV, which without the coupling would make the least direct gap 3.22 eV, as in HSE06. The coupling narrows r²SCAN's least direct gap by 0.32 eV, to 2.02 eV, which the shift makes 2.89 eV. It narrows r²SCAN's band gap by 0.23 eV, and the same change turns the 2.95 eV in HSE06 into 2.72 eV.", "Some polarisation reaches 1 per μm at 2.96 eV, and at 3.07 eV all of them do, a spread of 0.11 eV. By axis, it is first reached at 2.96 eV across c and 3.07 eV along c.", "Up to 10 eV, the mean ε₂, smoothed by 0.1 eV, has peaks of 8.1 at 4.8 eV, 8.3 at 5.7 eV, 8.2 at 6.5 eV and 6.0 at 7.6 eV.", "Sunlight (AM1.5G) offers 3.8 mA/cm² above the band gap of 2.72 eV, of which a film 500 nm thick on a mirror, with no reflection at its front, absorbs 2.1 by direct transitions. With only the radiative loss of a perfect absorber with that gap, a film's efficiency would be 4.6%.", "Without the coupling, by the same functional and shift, absorption would reach 1 per μm at 3.22 eV, which is 0.27 eV above its band gap of 2.95 eV; the index at 589 nm would be 2.71; the Abbe number would be 11.1; a film's efficiency would be 2.4%."]}, "run_times": {"this_property": ["r²SCAN single point, 2 runs (4 atoms): 5 s (144 k-points) and 8 s (500 k-points) on 4 vCPUs (Intel Xeon).", "r²SCAN single point with band energies, 3 runs (4 atoms, 144 k-points): from 5 s (bands at 21 k-points) to 7 s (bands at 28 k-points) on 4 vCPUs (Intel Xeon), summing to 18 s.", "HSE06 single point with band energies (4 atoms, 144 k-points, bands at 6 k-points): 24 s on 16 vCPUs (Intel Xeon).", "r²SCAN+SOC single point with band energies (4 atoms, 144 k-points, with a search for the band edges over many further k-points): 7 s on 16 vCPUs (Intel Xeon).", "r²SCAN+SOC single point with independent-particle optics (4 atoms, 300 k-points, 37,500-point k-mesh for the optics, 92 bands): 9.2 min on 16 vCPUs (Intel Xeon).", "r²SCAN single point with independent-particle optics (4 atoms, 300 k-points, 37,500-point k-mesh for the optics, 46 bands): 1.7 min on 16 vCPUs (Intel Xeon).", "r²SCAN single point with independent-particle optics (4 atoms, 243 k-points, 46 bands, k·p interpolation between the k-points): 18 s on 4 vCPUs (Intel Xeon).", "Together these used 3.1 vCPU-hours."]}}